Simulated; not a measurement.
{"formula": "La21Fe8C12Bi7", "space_group": "Fm-3m", "property": "Bader charges", "method": {"name": "r²SCAN, with Bader's analysis of the density", "program": "our DFT code", "known_error": "In our tests on over 100 crystals, our DFT code's and VASP's mean charges of an element differed by 0.01 e in the median, and by about 0.3 e at most, in perchlorates, where our DFT code's match a calculation with all the electrons."}, "notes": ["Sites are numbered by element in the order of the structure's list, and are given only where an element's atoms differ by 0.05 e or more.", "A Bader charge is not an oxidation state: in a salt it's usually smaller, and in an alloy it also counts how the atoms share the space.", "Our own script averages the atoms' charges, and gives any maximum of the density on a bond between two like atoms of a non-metal or metalloid to those atoms.", "Electrons between the atoms, as in an electride, count as an atom's unless the density has a maximum there.", "The values leave out spin–orbit coupling.", "The remaining notes are on the crystal's structure and ground state.", "r²SCAN can give a metal moments that are too large, or that the real one lacks, and can choose the wrong order."], "caution": "The crystal's structure or ground state is in some doubt; see the notes after the results.", "structure": {"cell": {"a": 16.647}, "sites": [["La", "4a", 0, 0, 0], ["La", "32f", 0.1389, 0.1389, 0.1389], ["La", "48i", 0.5, 0.1716, 0.1716], ["Fe", "32f", 0.3052, 0.3052, 0.3052], ["C", "48g", 0.1068, 0.25, 0.25], ["Bi", "4b", 0.5, 0.5, 0.5], ["Bi", "24e", 0.207, 0, 0]], "relaxed_in": "r²SCAN", "starting_structure": "a measured one from the Crystallography Open Database"}, "values": {"mean_charges_e": {"La": 1.44, "Fe": 0.29, "C": -1.7, "Bi": -1.76}, "charges_of_unlike_sites_e": {"La1": 1.41, "La2": 1.48, "La3": 1.43}, "mean_basin_volumes_Å3": {"La": 24.8, "Fe": 14.2, "C": 15.4, "Bi": 47.9}}, "ground_state": {"method": "r²SCAN", "program": "our DFT code", "energy_above_hull_meV_per_atom": 0, "magnetic_order": "antiferromagnetic"}, "notes_on_the_results": {"notes": ["The remaining notes are on the crystal's structure and ground state.", "In its magnetic order, a distortion shifts atoms by up to 0.02 Å, which is averaged out in the structure that is given."]}, "run_times": {"this_property": ["Our DFT code, r²SCAN single point with Bader charges (96 atoms, 54 k-points, spin-polarised): 14 min on 32 vCPUs (AMD EPYC)."]}}